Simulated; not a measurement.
{"formula": "Cr3RhTe8", "space_group": "R-3m", "property": "orbital make-up of the electronic states", "method": {"name": "r²SCAN+rVV10, with Löwdin's projections of the states", "program": "our DFT code", "known_error": "In our tests on 61 crystals, our DFT code and VASP agreed within 0.05 eV on a centre and 1 point on a share nine times in ten, but another choice of orbitals often changes a share by 10 to 60% of itself, and typically moves a centre by 0.1 eV, or by 0.3 for an early metal's d and 0.7 for a metal's p."}, "notes": ["Our DFT code projects the states on free atoms' orbitals, made orthogonal by Löwdin's method, and our own script averages over energy, so counts and shares are approximate.", "A shell's centre is the mean energy of the middle 80% of its filled states, over all its element's atoms, and its marks are the means around their 10% and 90% points. Its count includes its share of the bonds, so a formally empty shell has one too.", "Energies are from the Fermi level, and states are counted down to −12 eV, or −17 for Cr 3d, Te 5s and Te 5p. A shell may have gaps between its marks, so its centre is a mean and needn't be a level. Weight in a distant band can pull a mark far out, and the centre too.", "Densities of states are of both spins, and are converged to about 5%, except beside narrow peaks and in dips. Those at the Fermi level are averaged over about 0.1 eV, so beside a steep edge they take in its tail.", "The rest of the states lies in shells that aren't named, such as most elements' outer s, or in no orbital, as between the atoms. Most metals' empty p shells aren't projected on, so their neighbours' counts and shares take in part of that weight.", "These states are calculated without spin–orbit coupling, which would split Te 5p.", "The remaining notes are on the crystal's structure and ground state.", "r²SCAN+rVV10 can give a metal moments that are too large, or that the real one lacks, and can choose the wrong order."], "structure": {"cell": {"a": 7.532, "c": 19.215}, "sites": [["Cr", "9d", 0.5, 0, 0.5], ["Rh", "3b", 0, 0, 0.5], ["Te", "6c", 0, 0, 0.2495], ["Te", "18h", 0.1651, 0.8349, 0.5817]], "relaxed_in": "r²SCAN+rVV10", "starting_structure": "a calculated one from the Alexandria database"}, "values": {"filled_shells": {"Cr 3d": {"electrons_per_atom": 5.0, "centre_eV": -1.83, "lower_mark_eV": -4.2, "upper_mark_eV": -0.7}, "Rh 4d": {"electrons_per_atom": 8.3, "centre_eV": -2.57, "lower_mark_eV": -4.5, "upper_mark_eV": -0.8}, "Te 5s": {"electrons_per_atom": 1.8, "centre_eV": -10.97, "lower_mark_eV": -11.9, "upper_mark_eV": -7.6}, "Te 5p": {"electrons_per_atom": 4.2, "centre_eV": -2.57, "lower_mark_eV": -4.6, "upper_mark_eV": -0.7}}, "states_at_the_fermi_level_per_eV_per_atom": 0.44, "mean_states_per_eV_per_atom_in_ranges_from_the_fermi_level": {"−1.5 to 0 eV": 1.11, "−0.3 to 0 eV": 0.56, "0 to 0.3 eV": 0.41, "0 to 1.5 eV": 0.29}, "shares_at_the_fermi_level_percent": {"Te 5p": 69, "Cr 3d": 17, "Rh 4d": 10, "Te 5s": 2, "the rest": 3}, "states_at_the_fermi_level_per_eV_per_atom_of_its_element": {"Cr 3d": 0.3, "Rh 4d": 0.52, "Te 5s": 0.01, "Te 5p": 0.46}}, "ground_state": {"method": "r²SCAN+rVV10", "program": "our DFT code", "energy_above_hull_meV_per_atom": 67, "magnetic_order": "ferromagnetic"}, "notes_on_the_results": {"notes": ["Within 1.5 eV of the Fermi level the density of states, per eV and atom and averaged over about 0.1 eV, is highest (1.79) at −1.40 eV. It stays above half of that from −2.88 to −0.48 eV, which reaches beyond those 1.5 eV. Within 1.5 eV of the Fermi level it is lowest (0.23) at +0.85 eV.", "The remaining notes are on the crystal's structure and ground state.", "The crystal's relaxation began in space group C2/m with 12 atoms in the primitive cell, and ended within 0.03 Å of the higher symmetry of space group R-3m."]}, "run_times": {"this_property": ["Our DFT code, r²SCAN+rVV10 single point with density of states (12 atoms, 6×6×6 k-mesh, 1,210-point k-mesh for the density of states, spin-polarised): 1.8 min on 16 vCPUs (AMD EPYC)."]}}